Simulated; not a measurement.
{"formula": "LaCe2I6", "space_group": "P-1", "property": "magnetic ground state among collinear orders", "method": {"name": "r²SCAN+rVV10", "program": "dft", "known_error": "On compounds of Ce, Yb and the actinides in our tests, it told rightly whether a magnet has a net moment or is an antiferromagnet in 29 of 41, and gave moments to 30 of 43 that have no magnetic order. Its competing phases and elements may have used any of our builds. Put on one zero, their energies agreed within 0.13 meV per atom in nine of ten, but about one magnetic run in fifty ended in another state."}, "notes": ["The moments are spins alone, and a site's is that within a sphere whose radius is about 0.4 of its atom's shortest bond.", "A label such as Ce2 counts that element's sites, in the structure's order.", "The values with spin–orbit coupling rest on a further run, with no atom moved and the spins started along c. All the others leave it out. A small change in Ce's spin doesn't show that the coupling matters little.", "r²SCAN leaves the 4f electron of trivalent Ce at the Fermi level, which can make an insulator a metal. A partly filled 4f shell has several states in r²SCAN, and a calculation can end in one that is up to 0.1 eV per atom above the lowest.", "Beside the open 4f shell of trivalent Ce, Eu or Yb, the gap in r²SCAN+rVV10 usually opens at the 4f levels, and was 4 to 8 times too narrow in our tests on five oxides.", "The moment on Ce is the spin alone, without the orbital moment, which opposes the spin and is usually larger."], "caution": "Some of these results are doubtful; see the notes after them.", "structure": {"cell": {"a": 8.496, "b": 8.753, "c": 11.395, "alpha": 99.93, "beta": 111.49, "gamma": 104.44}, "sites": [["La", "2i", 0.2138, 0.4986, 0.0005], ["Ce", "2i", 0.2286, 0.1332, 0.6413], ["Ce", "2i", 0.2677, 0.8619, 0.355], ["I", "2i", 0.0801, 0.4374, 0.685], ["I", "2i", 0.0838, 0.1451, 0.3416], ["I", "2i", 0.1043, 0.8235, 0.037], ["I", "2i", 0.4131, 0.2237, 0.9655], ["I", "2i", 0.4156, 0.8554, 0.6578], ["I", "2i", 0.4242, 0.563, 0.3164]], "relaxed_in": "r²SCAN+rVV10", "starting_structure": "a calculated one from the Alexandria database"}, "values": {"magnetic_order": "ferromagnetic", "kind_of_order_is_decided_in_this_method": false, "net_moment_μB_per_formula_unit": 3.0, "magnetisation_T": 0.096, "site_moments_μB": {"La": -0.37, "Ce2": 1.4, "Ce1": 1.44}, "with_spin_orbit": {"sizes_of_spin_moments_μB": {"La": 0.36, "Ce": 1.41}, "net_spin_moment_μB_per_formula_unit": 2.98}, "without_it_on_the_same_k_points": {"sizes_of_spin_moments_μB": {"La": 0.37, "Ce": 1.42}, "net_spin_moment_μB_per_formula_unit": 3.0}, "list_of_orders_from_another_structure_or_filling": [{"order": "parallel spins (0.1 μB on La)", "energy_meV_per_magnetic_atom": 0}, {"order": "another order (0.1 μB on La)", "energy_meV_per_magnetic_atom": 0.7}, {"order": "another order (no moment on La)", "energy_meV_per_magnetic_atom": 10.1}]}, "ground_state": {"method": "r²SCAN+rVV10", "program": "dft", "energy_above_hull_meV_per_atom": 37}, "notes_on_the_results": {"notes": ["By their coarse meshes of k-points, the list's energies can be several meV off.", "The runs in the list of orders had another structure, spin state or filling of the orbitals than the ground state, so their energies don't measure the coupling of its spins.", "The crystal's relaxation began in space group C2/m with 9 atoms in the primitive cell, and didn't keep that symmetry.", "The magnetic order is undecided, since an order that lay near or below parallel spins in rougher runs has no final run on this structure. The values are for the lowest that has one. The opposed moments on La are too small to count in the order's name, and over 0.5 μB they would make it ferrimagnetic.", "This is the lowest state found from 20 collinear starts. The list's distances and energies, per Ce, are from rougher runs with fewer k-points, on the structure to which parallel spins first relaxed. With the two compared states relaxed and with the full k-points, the best other state lies 14.7 meV per Ce higher. The list leaves out further states, from +14.9 up.", "Parallel spins gain 90 meV per Ce by a distortion that changes the crystal's symmetry, to which an opposed order led. Much of that gain may come from another filling of the f orbitals, and not from the atoms' moves.", "Another order, which lay 0.7 meV per Ce above parallel spins in the rougher runs, has no final run on this state's structure. So their lead may be smaller.", "The ground state's band edges weren't searched for again with spin–orbit coupling, so its gap with that may be too wide."]}}